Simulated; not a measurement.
{"formula": "CuSeO4·5H2O", "space_group": "P-1", "property": "effective masses", "method": {"name": "r²SCAN+rVV10 without spin–orbit coupling or phonons, as the bare bands' conductivity masses, averaged over each edge's carriers at 300 K", "program": "The DFT code and BoltzTraP2 26.3.1", "known_error": "We have no test on magnets or on bands as narrow as its electrons' and holes', whose masses depend strongly on the functional, and whose real carriers often hop as small polarons."}, "notes": ["A carrier's mass is the harmonic mean over directions.", "The distance to the next band is the least at one k-point, among the states within 0.1 eV of the edge.", "A density-of-states mass is that of one band with both spins which would hold as many carriers.", "The moments are held in their order, which a real crystal may have lost at 300 K. Another order, even of nearly the same energy, can halve or double a heavy mass.", "Values are capped at 50 mₑ. A heavier mass is only rough, and the interpolation's noise can make it far too light.", "Coordinates of k are in the reciprocal axes of the conventional cell.", "The remaining notes are on the crystal's structure and ground state.", "Without a U, the gap in r²SCAN+rVV10 of a compound with moments on an open d shell can be several times too narrow.", "r²SCAN+rVV10 can choose the wrong magnetic order, or give one to a crystal that really has none."], "caution": "Some of these results are doubtful; see the notes after them.", "structure": {"cell": {"a": 6.063, "b": 6.101, "c": 10.633, "alpha": 77.19, "beta": 82, "gamma": 72.91}, "sites": [["Cu", "1a", 0, 0, 0], ["Cu", "1g", 0, 0.5, 0.5], ["H", "2i", 0.0762, 0.1883, 0.7041], ["H", "2i", 0.1281, 0.3024, 0.0851], ["H", "2i", 0.1475, 0.6377, 0.8886], ["H", "2i", 0.2279, 0.6067, 0.6477], ["H", "2i", 0.2273, 0.7802, 0.5116], ["H", "2i", 0.32, 0.1863, 0.8689], ["H", "2i", 0.3044, 0.9073, 0.3071], ["H", "2i", 0.3209, 0.177, 0.6245], ["H", "2i", 0.3412, 0.0871, 0.3805], ["H", "2i", 0.4182, 0.9032, 0.8891], ["Se", "2i", 0.3879, 0.5072, 0.2147], ["O", "2i", 0.0125, 0.727, 0.9366], ["O", "2i", 0.153, 0.2101, 0.6172], ["O", "2i", 0.1336, 0.6925, 0.5753], ["O", "2i", 0.2097, 0.7713, 0.1838], ["O", "2i", 0.2786, 0.0372, 0.889], ["O", "2i", 0.3346, 0.3821, 0.3648], ["O", "2i", 0.3439, 0.4657, 0.8004], ["O", "2i", 0.3729, 0.3437, 0.1134], ["O", "2i", 0.3762, 0.9187, 0.3813]], "relaxed_in": "r²SCAN+rVV10", "starting_structure": "a measured one from the Crystallography Open Database"}, "values": {"electron_mass_mₑ": 37, "electron_masses_by_direction_mₑ": {"at 11° from b": 17, "at 12° from the normal to the bc plane": "over 50", "at 2° from the normal to the ab plane": "over 50"}, "electron_density_of_states_mass_mₑ": 13, "effective_density_of_conduction_states_at_300_K_per_cm3": 1.2e+21, "conduction_bottom_at": "zone-boundary point k = (0.5, 0.5, 0.5)", "distance_to_the_next_conduction_band_of_its_spin_eV": 0.0, "distance_to_the_conduction_bottom_of_the_other_spin_eV": 1.74, "hole_mass_mₑ": "over 50", "hole_masses_by_direction_mₑ": {"at 14° from [10−1]": 44, "at 19° from [1−11]": "over 50", "at 4° from b": "over 50"}, "hole_density_of_states_mass_mₑ": 15, "effective_density_of_valence_states_at_300_K_per_cm3": 1.4e+21, "valence_top_at": "zone-boundary point k = (0, 0.5, 0.5)", "distance_to_the_next_valence_band_of_its_spin_eV": 0.24, "distance_to_the_valence_top_of_the_other_spin_eV": 0.62}, "ground_state": {"method": "r²SCAN+rVV10", "program": "dft", "energy_above_hull_meV_per_atom": 0, "magnetic_order": "ferromagnetic", "kind_of_order_is_decided_in_this_method": false}, "notes_on_the_results": {"notes": ["Electrons, whose edge lies at the zone-boundary point k = (0.5, 0.5, 0.5): 17.2 mₑ at 11° from b, 54 at 12° from the normal to the bc plane and 230 at 2° from the normal to the ab plane, with a harmonic mean of 37.0. Their density-of-states mass, that of one band with both spins which would hold as many carriers as all their valleys do, is 13.2 mₑ. At the edge's own wavevector, the next band of its spin lies 0.06 eV higher. Among the states within 0.1 eV of the edge, that vertical distance falls to zero. The other spin's edge lies about 1.74 eV higher.", "Holes, whose edge lies at the zone-boundary point k = (0, 0.5, 0.5): 44.0 mₑ at 14° from [10−1], 140 at 19° from [1−11] and 150 at 4° from b, with a harmonic mean of 81. Their density-of-states mass, that of one band with both spins which would hold as many carriers as all their valleys do, is 14.6 mₑ. At the edge's own wavevector, the next band of its spin lies 0.31 eV lower. Among the states within 0.1 eV of the edge, that vertical distance falls to about 0.24 eV. The other spin's edge lies about 0.62 eV lower.", "The gap of these bands, 1.62 eV, is well under HSE06's, 4.63, but HSE06 can overstate the gaps of such compounds, so either may be the nearer.", "The remaining notes are on the crystal's structure and ground state.", "The magnetic order is undecided, since the lowest states are too close to rank with confidence."]}, "run_times": {"this_property": ["r²SCAN+rVV10 single point with band energies, 5 runs (42 atoms, 120 k-points, spin-polarised): from 41 s (bands at 1 k-point) to 1.7 min (bands at 320 k-points) on 16 vCPUs (AMD EPYC), summing to 5.6 min.", "BoltzTraP2, band interpolation and Boltzmann transport (42 atoms, 4 bands, 128 irreducible k-points): 2 s on 4 vCPUs (AMD EPYC).", "Together these used 89 vCPU-minutes."]}}